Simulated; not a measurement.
{"material": "amorphous TeO₂", "defect": "interstitial N", "method": "These results are calculated by density functional theory, in the hybrid HSE06 unless a key names another functional. The film is modelled by 6 periodic cells, with no surface, which were chosen from 8 for a low energy and a wide gap. First the learned potential PET-MAD-S 1.6 quenched them from the melt at about 50 K/ps, with springs to keep hot anions from pairing. r²SCAN then aged each by keeping whichever of over 100 local disturbances lowered it, and r²SCAN+rVV10 relaxed it to zero stress. Plain r²SCAN then relaxed its atoms once more. Each site is a random hollow of a cell. The film only relaxes about the defect, and isn't melted or annealed with it, so an impurity that was there during growth may be bonded otherwise. The search can move the defect by a bond or more, and to another place at each charge. Our plane-wave PAW DFT code relaxed each charge at fixed volume and spin, first in r²SCAN (500 eV) from distorted starts and from the neighbouring charges' structures, and then in HSE06 (450 eV) from the best of those, at Γ. Spin–orbit coupling and zero-point motion are left out. Charged cells have Kumagai and Oba's correction, and vertical levels that of Gake et al., both in our own code, with the film's dielectric constants from perturbation theory in r²SCAN, at Γ in one to three of its cells. A carrier that is trapped away from the defect gets a point charge of its own, even in a neutral cell. Where such a neutral has one pair and no spin, the defect's point charge is shifted by the dipole of the ions' moves. With a distant carrier the correction is rough, and can be off by more than the error stated below.", "known_error": "In our tests, mostly on vacancies, H and main-group guests in oxides and nitrides, a site's thermodynamic level in HSE06 moved by 0.05 eV in VASP at the same structures (root mean square), by 0.2 in a cell four times as large, and by 0.2 with 60% more starts, which moved a mean of six sites by 0.1. Most hardly moved, and a few by 1 eV or more. Those starts moved HSE06's vertical levels by 0.4 eV, and formation energies in both HSE06 and r²SCAN by 0.2, apart from two sites in Si₃N₄. Where we compared them, HSE06's gaps of such cells lay from about 1.5 eV under measured ones (SiO₂ and AlN) to about 1 over (Nb₂O₅), so whether a level near an edge is in a real film's gap isn't settled.", "check_against_measurements": "In HSE06, eleven vertical levels in amorphous oxides were 0.9 eV from measured absorption, photoemission and detrapping energies (root mean square), which misses our bar of 0.6, though an absorption also has the attraction that these leave out. The error in a change was 1.2 eV, against 2.1 for predicting none. HSE06's thermodynamic levels in two silicate glasses failed against redox potentials in melts: under 80% of pairs were in order, and changes were worse than predicting none. A melt compensates each charge and these cells don't, and the errors follow the defect's charge, by about 1 eV for each unit.", "definitions": "A level is the Fermi level at which two relaxed charges are equal in energy, whatever barrier lies between them. A vertical level keeps the atoms of its first charge, and has no attraction between electron and hole. Each method's edges are its own highest filled and lowest empty levels of the same cell with nothing added. They can be tail states, and they and the film's own traps can lie on the miscoordinated atoms that a fast quench leaves. U is the level at which a charge gains an electron less that at which it loses one. It is given only at sites where every carrier is on or beside the defect, so its mean needn't be the difference of the mean levels. A carrier counts as spread if under about half of it lies in a sphere of 15 atoms' volume. So small a cell can't hold a shallow, hydrogen-like state. A state with no unpaired electron is spin-restricted. Some vertical levels' final states were also tried with two unpaired electrons, of parallel or opposed spins, and the lowest that is on or beside the defect counts. Each method has its own state of each charge, which is the lowest that it found before any correction, except that one with a spread carrier has to be 0.7 eV lower to count, and one with a carrier trapped elsewhere 0.5 eV. Charges that weren't tried can be lower, as the film itself can trap further carriers. A bond is any contact within 0.45 Å of the covalent radii's sum that no third atom bridges at over 80°. But two cations, or two anions, that have two N or O neighbours in common count as bonded only if they share a filled orbital near the gap. Formation energies have the Fermi level at the method's own valence edge, and exchange atoms with N₂ molecules. They leave out what the glass itself gained, where undoing the defect shows a gain.", "charges_tried": ["+1", "0", "−1", "−2", "−3"], "sites": 6, "levels": [{"charges": "+1/0", "above_valence_edge_in_hse06_ev": {"mean": 1.8, "standard_deviation": 0.26, "sites": 6}, "below_conduction_edge_in_hse06_ev": {"mean": 2.12, "standard_deviation": 0.24, "sites": 6}, "above_valence_edge_by_site_in_hse06_ev": [1.96, 1.63, 2.16, 1.44, 1.68, 1.91], "above_valence_edge_in_r2scan_ev": {"mean": 1.31, "standard_deviation": 0.24, "sites": 6}}, {"charges": "0/−1", "above_valence_edge_in_hse06_ev": {"mean": 1.87, "standard_deviation": 0.38, "sites": 6}, "below_conduction_edge_in_hse06_ev": {"mean": 2.05, "standard_deviation": 0.36, "sites": 6}, "above_valence_edge_by_site_in_hse06_ev": [2.47, 1.8, 1.54, 2.14, 1.78, 1.47], "above_valence_edge_in_r2scan_ev": {"mean": 1.37, "standard_deviation": 0.37, "sites": 6}, "notes_on_hse06": ["At 1 of the 6 sites neither charge is the lowest anywhere in the gap."]}, {"charges": "−1/−2", "above_valence_edge_in_hse06_ev": {"mean": 2.69, "standard_deviation": 0.24, "sites": 6}, "below_conduction_edge_in_hse06_ev": {"mean": 1.23, "standard_deviation": 0.23, "sites": 6}, "above_valence_edge_by_site_in_hse06_ev": [2.62, 2.64, 3.04, 2.73, 2.32, 2.79], "above_valence_edge_in_r2scan_ev": {"mean": 2.05, "standard_deviation": 0.21, "sites": 6}, "notes_on_hse06": ["At 3 of the 6 sites neither charge is the lowest anywhere in the gap.", "At 2 of the 6 sites the spin changes on the atoms beside the N, and hardly on the N itself."]}, {"charges": "−2/−3", "above_valence_edge_in_hse06_ev": {"mean": 1.1, "standard_deviation": 0.21, "sites": 6}, "below_conduction_edge_in_hse06_ev": {"mean": 2.82, "standard_deviation": 0.19, "sites": 6}, "above_valence_edge_by_site_in_hse06_ev": [1.11, 0.99, 1.49, 1.06, 0.88, 1.08], "above_valence_edge_in_r2scan_ev": {"mean": 0.73, "standard_deviation": 0.15, "sites": 6}, "notes_on_hse06": ["At 2 of the 6 sites the spin changes on the atoms beside the N, and hardly on the N itself."]}, {"charges": "+1/−1", "above_valence_edge_in_hse06_ev": {"mean": 1.83, "standard_deviation": 0.2, "sites": 6}, "below_conduction_edge_in_hse06_ev": {"mean": 2.09, "standard_deviation": 0.15, "sites": 6}, "above_valence_edge_by_site_in_hse06_ev": [2.21, 1.72, 1.85, 1.79, 1.73, 1.69], "above_valence_edge_in_r2scan_ev": {"mean": 1.34, "standard_deviation": 0.19, "sites": 6}}, {"charges": "−1/−3", "above_valence_edge_in_hse06_ev": {"mean": 1.9, "standard_deviation": 0.22, "sites": 6}, "below_conduction_edge_in_hse06_ev": {"mean": 2.03, "standard_deviation": 0.2, "sites": 6}, "above_valence_edge_by_site_in_hse06_ev": [1.86, 1.81, 2.27, 1.9, 1.6, 1.93], "above_valence_edge_in_r2scan_ev": {"mean": 1.39, "standard_deviation": 0.18, "sites": 6}}, {"charges": "0/−3", "above_valence_edge_in_hse06_ev": {"mean": 1.89, "standard_deviation": 0.16, "sites": 6}, "below_conduction_edge_in_hse06_ev": {"mean": 2.04, "standard_deviation": 0.13, "sites": 6}, "above_valence_edge_by_site_in_hse06_ev": [2.06, 1.81, 2.03, 1.98, 1.66, 1.78], "above_valence_edge_in_r2scan_ev": {"mean": 1.38, "standard_deviation": 0.16, "sites": 6}}, {"charges": "+1/−3", "above_valence_edge_in_hse06_ev": {"mean": 1.86, "standard_deviation": 0.16, "sites": 6}, "below_conduction_edge_in_hse06_ev": {"mean": 2.06, "standard_deviation": 0.12, "sites": 6}, "above_valence_edge_by_site_in_hse06_ev": [2.04, 1.77, 2.06, 1.84, 1.67, 1.81], "above_valence_edge_in_r2scan_ev": {"mean": 1.37, "standard_deviation": 0.14, "sites": 6}}], "vertical_levels": [{"from_charge": "+1", "to_charge": "0", "above_valence_edge_in_hse06_ev": {"mean": 3.13, "standard_deviation": 0.19, "sites": 6}, "below_conduction_edge_in_hse06_ev": {"mean": 0.79, "standard_deviation": 0.2, "sites": 6}, "above_valence_edge_by_site_in_hse06_ev": [3.12, 3.0, 3.22, 2.84, 3.26, 3.37]}, {"from_charge": "0", "to_charge": "+1", "above_valence_edge_in_hse06_ev": {"mean": 0.31, "standard_deviation": 0.25, "sites": 5}, "below_conduction_edge_in_hse06_ev": {"mean": 3.61, "standard_deviation": 0.2, "sites": 5}, "above_valence_edge_by_site_in_hse06_ev": [0.65, 0.2, 0.48, 0.2, 0.03, null], "notes_on_hse06": ["At 1 of the 6 sites there is no value, as a carrier lay away from the defect, the orbital nearest the gap wasn't the defect's, the changed state wasn't found on it, or a calculation failed. Any mean leaves such sites out."]}, {"from_charge": "0", "to_charge": "−1", "above_valence_edge_in_hse06_ev": {"mean": 3.66, "standard_deviation": 0.38, "sites": 6}, "below_conduction_edge_in_hse06_ev": {"mean": 0.26, "standard_deviation": 0.35, "sites": 6}, "above_valence_edge_by_site_in_hse06_ev": [4.11, 3.36, 4.02, 3.69, 3.65, 3.14], "notes_on_hse06": ["At 2 of the 6 sites it lies within the conduction band."]}, {"from_charge": "−1", "to_charge": "0", "above_valence_edge_in_hse06_ev": {"mean": 0.28, "standard_deviation": 0.3, "sites": 4}, "below_conduction_edge_in_hse06_ev": {"mean": 3.63, "standard_deviation": 0.31, "sites": 4}, "above_valence_edge_by_site_in_hse06_ev": [null, 0.53, 0.06, 0.55, null, -0.01], "notes_on_hse06": ["At 2 of the 6 sites there is no value, as a carrier lay away from the defect, the orbital nearest the gap wasn't the defect's, the changed state wasn't found on it, or a calculation failed. Any mean leaves such sites out.", "At 1 of the 6 sites it lies within the valence band."]}, {"from_charge": "−1", "to_charge": "−2", "above_valence_edge_in_hse06_ev": {"mean": 4.05, "sites": 1}, "below_conduction_edge_in_hse06_ev": {"mean": -0.17, "sites": 1}, "above_valence_edge_by_site_in_hse06_ev": [null, null, null, null, 4.05, null], "notes_on_hse06": ["At 5 of the 6 sites there is no value, as a carrier lay away from the defect, the orbital nearest the gap wasn't the defect's, the changed state wasn't found on it, or a calculation failed. Any mean leaves such sites out.", "At 1 of the 6 sites it lies within the conduction band."]}, {"from_charge": "−2", "to_charge": "−1", "above_valence_edge_in_hse06_ev": {"mean": 0.85, "standard_deviation": 0.52, "sites": 3}, "below_conduction_edge_in_hse06_ev": {"mean": 3.06, "standard_deviation": 0.49, "sites": 3}, "above_valence_edge_by_site_in_hse06_ev": [null, 0.44, 1.43, null, 0.68, null], "notes_on_hse06": ["At 3 of the 6 sites there is no value, as a carrier lay away from the defect, the orbital nearest the gap wasn't the defect's, the changed state wasn't found on it, or a calculation failed. Any mean leaves such sites out."]}, {"from_charge": "−2", "to_charge": "−3", "above_valence_edge_in_hse06_ev": {"mean": 2.75, "standard_deviation": 0.3, "sites": 6}, "below_conduction_edge_in_hse06_ev": {"mean": 1.17, "standard_deviation": 0.3, "sites": 6}, "above_valence_edge_by_site_in_hse06_ev": [2.55, 2.38, 3.22, 2.95, 2.74, 2.68]}, {"from_charge": "−3", "to_charge": "−2", "above_valence_edge_in_hse06_ev": {"mean": 0.26, "standard_deviation": 0.14, "sites": 2}, "below_conduction_edge_in_hse06_ev": {"mean": 3.65, "standard_deviation": 0.11, "sites": 2}, "above_valence_edge_by_site_in_hse06_ev": [null, 0.16, 0.37, null, null, null], "notes_on_hse06": ["At 4 of the 6 sites there is no value, as a carrier lay away from the defect, the orbital nearest the gap wasn't the defect's, the changed state wasn't found on it, or a calculation failed. Any mean leaves such sites out."]}], "u_by_charge_in_hse06_ev": {"0": {"mean": 0.07, "standard_deviation": 0.52, "sites": 6}, "−1": {"mean": 0.82, "standard_deviation": 0.51, "sites": 6}, "−2": {"mean": -1.59, "standard_deviation": 0.11, "sites": 6}}, "states_in_hse06": [{"charge": "+1", "sites_by_where_its_carriers_lie": {"on or beside the defect": 6}, "sites_where_it_is_the_lowest_of_the_charges_tried_somewhere_in_the_gap": 6, "sites_by_unpaired_electrons": {"0": 6}, "sites_with_a_new_bond_between_anions": {"N–O": 6}, "bonds_of_the_added_N": {"Te": {"mean_number": 1.2, "mean_length_angstrom": 2.3}, "O": {"mean_number": 1.0, "mean_length_angstrom": 1.15}}, "formation_energy_in_hse06_ev": {"mean": 1.36, "standard_deviation": 0.24, "sites": 6}, "formation_energy_in_r2scan_ev": {"mean": 1.64, "standard_deviation": 0.24, "sites": 6}}, {"charge": "0", "sites_by_where_its_carriers_lie": {"on or beside the defect": 6}, "sites_where_it_is_the_lowest_of_the_charges_tried_somewhere_in_the_gap": 3, "sites_by_unpaired_electrons": {"1": 6}, "sites_by_element_with_most_spin": {"N": 6}, "sites_with_a_new_bond_between_anions": {"N–O": 6}, "spin_on_the_added_N_where_the_state_has_unpaired_electrons": {"mean": 0.55, "standard_deviation": 0.05, "sites": 6}, "bonds_of_the_added_N": {"Te": {"mean_number": 1.7, "mean_length_angstrom": 2.17}, "O": {"mean_number": 1.0, "mean_length_angstrom": 1.26}}, "formation_energy_in_hse06_ev": {"mean": 3.16, "standard_deviation": 0.15, "sites": 6}, "formation_energy_in_r2scan_ev": {"mean": 2.95, "standard_deviation": 0.14, "sites": 6}}, {"charge": "−1", "sites_by_where_its_carriers_lie": {"on or beside the defect": 6}, "sites_where_it_is_the_lowest_of_the_charges_tried_somewhere_in_the_gap": 3, "sites_by_unpaired_electrons": {"0": 6}, "sites_with_a_hexavalent_Te": 2, "sites_with_a_new_bond_between_anions": {"N–O": 3}, "bonds_of_the_added_N": {"Te": {"mean_number": 2.5, "mean_length_angstrom": 2.06}, "O": {"mean_number": 0.5, "mean_length_angstrom": 1.38}}, "formation_energy_in_hse06_ev": {"mean": 5.03, "standard_deviation": 0.31, "sites": 6}, "formation_energy_in_r2scan_ev": {"mean": 4.31, "standard_deviation": 0.32, "sites": 6}}, {"charge": "−2", "sites_by_where_its_carriers_lie": {"on or beside the defect": 6}, "sites_where_it_is_the_lowest_of_the_charges_tried_somewhere_in_the_gap": 0, "sites_by_unpaired_electrons": {"1": 6}, "sites_by_element_with_most_spin": {"N": 4, "Te": 2}, "spin_on_the_added_N_where_the_state_has_unpaired_electrons": {"mean": 0.5, "standard_deviation": 0.38, "sites": 6}, "bonds_of_the_added_N": {"Te": {"mean_number": 2.5, "mean_length_angstrom": 2.04}}, "formation_energy_in_hse06_ev": {"mean": 7.72, "standard_deviation": 0.3, "sites": 6}, "formation_energy_in_r2scan_ev": {"mean": 6.37, "standard_deviation": 0.34, "sites": 6}}, {"charge": "−3", "sites_where_it_is_the_lowest_of_the_charges_tried_somewhere_in_the_gap": 6, "sites_by_unpaired_electrons": {"0": 6}, "bonds_of_the_added_N": {"Te": {"mean_number": 2.8, "mean_length_angstrom": 2.04}}, "formation_energy_in_hse06_ev": {"mean": 8.82, "standard_deviation": 0.44, "sites": 6}, "formation_energy_in_r2scan_ev": {"mean": 7.1, "standard_deviation": 0.43, "sites": 6}}], "film": {"cells": 6, "atoms_in_a_cell": {"O": 68, "Te": 34}, "atoms_of_all_its_cells_by_number_of_bonds_in_r2scan": {"O": {"1": 22, "2": 363, "3": 23}, "Te": {"3": 36, "4": 129, "5": 39}}, "density_in_r2scan_rvv10_g_per_cm3": 5.56, "static_dielectric_constant_in_r2scan": 26.13, "electronic_dielectric_constant_in_r2scan": 4.64, "gap_in_hse06_ev": 3.92, "gap_in_r2scan_ev": 3.1, "cells_found_to_trap_one_hole_stably_with_nothing_added_in_hse06": "6 of 6", "level_of_that_hole_above_valence_edge_in_hse06_ev": {"mean": 0.71, "standard_deviation": 0.07, "sites": 6}, "cells_found_to_trap_one_electron_stably_with_nothing_added_in_hse06": "6 of 6", "level_of_that_electron_above_valence_edge_in_hse06_ev": {"mean": 3.03, "standard_deviation": 0.13, "sites": 6}}, "run_times": ["a batch of r²SCAN relaxations in our DFT code, 315 runs (102 to 103 atoms): 14 to 1,526 s each on 16 vCPUs (AMD EPYC, Intel Xeon).", "a batch of HSE06 relaxations in our DFT code, 45 runs (2 to 103 atoms): 13 to 532 s each on 16 vCPUs (AMD EPYC).", "a batch of HSE06 single points in our DFT code, 6 runs (103 atoms): 253 to 575 s each on 16 vCPUs (AMD EPYC).", "a further HSE06 single point in our DFT code, 4 runs (103 atoms): 168 to 535 s each on 8 vCPUs (Intel Xeon).", "a further HSE06 single point in our DFT code, with no result (103 atoms): 2 s on 8 vCPUs (Intel Xeon).", "a further HSE06 single point in our DFT code (103 atoms): 185 s on 16 vCPUs (Intel Xeon)."]}